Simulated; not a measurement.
{"formula": "CuNb2S6", "space_group": "C2/m", "property": "one free layer's structure and bands, and the energy to peel it off the crystal", "method": {"name": "r²SCAN+rVV10", "program": "dft", "known_error": "In our tests its exfoliation energies lay within the wide scatter of measurements for three crystals and 35% under the one measurement for a fourth, and of gapless layers only graphene has been compared, whose work function it put 0.3 eV too low."}, "notes": ["The layer's values leave out spin–orbit coupling.", "The shortest contact between the crystal's layers is S–S.", "The layer was relaxed with about 14 Å of vacuum between its images, keeping its symmetry, and wasn't tested for distortions or unstable vibrations. Its cell is converged to about 0.3% by its stress, with any steps made between relaxations in fixed cells.", "The space group and the ground state are the bulk crystal's, as are the sizes of the errors in the later notes, though their warnings about the method hold for the layer too."], "values": {"exfoliation_energy_meV_per_Å2": 21.5, "exfoliation_energy_meV_per_atom": 70, "layer_band_gap_eV": 0.0, "layer_states_at_fermi_level_per_eV_per_atom": 0.38, "layer_work_function_eV": 5.7, "layer_magnetic_order": "none", "layer_thickness_between_outermost_nuclei_Å": 3.62, "layer_strain_when_freed_percent": {"least": -0.6, "greatest": 0.0}, "layer_spacing_in_the_crystal_Å": 5.91, "shortest_contact_between_layers_Å": 3.42}, "structure": {"free_layer": {"layer_group_in_its_standard_setting": "c2/m11", "cell": {"a": 3.289, "b": 9.045, "gamma": 100.47}, "columns": ["element", "x", "y", "height_Å"], "atoms": [["Cu", 0.0, 0.0, 0.0], ["Nb", 0.3509, 0.7017, -0.485], ["Nb", 0.6491, 0.2983, 0.485], ["S", 0.9242, 0.8484, -1.812], ["S", 0.7568, 0.5136, -1.314], ["S", 0.105, 0.21, -1.229], ["S", 0.895, 0.79, 1.229], ["S", 0.2432, 0.4864, 1.314], ["S", 0.0758, 0.1516, 1.812]], "relaxed_in": "r²SCAN+rVV10"}, "bulk_crystal": {"cell": {"a": 11.957, "b": 3.289, "c": 10.007, "beta": 117.84}, "sites": [["Cu", "2a", 0, 0, 0], ["Nb", "4i", 0.3147, 0, 0.7085], ["S", "4i", 0.01, 0, 0.2299], ["S", "4i", 0.2135, 0, 0.1242], ["S", "4i", 0.3429, 0, 0.464]], "relaxed_in": "r²SCAN+rVV10", "starting_structure": "a calculated one from the Alexandria database"}}, "ground_state": {"method": "r²SCAN+rVV10", "program": "dft", "energy_above_hull_meV_per_atom": 74, "magnetic_order": "none"}, "run_times": {"this_property": ["r²SCAN+rVV10 single point, 13 runs (9 atoms): from 10 s (102 k-points, cell with vacuum) to 30 s (1,122 k-points) on 16 vCPUs (AMD EPYC), summing to 4.6 min.", "r²SCAN+rVV10 relaxation in a fixed cell, 4 runs (9 atoms, 102 k-points, cell with vacuum, 4 steps): 13 to 18 s each on 16 vCPUs (AMD EPYC), summing to 61 s.", "r²SCAN+rVV10 single point with band energies (9 atoms, 102 k-points, bands at 157 k-points, cell with vacuum): 15 s on 16 vCPUs (AMD EPYC).", "Together these used 94 vCPU-minutes."]}}